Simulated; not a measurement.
{"formula": "CuPtF6", "space_group": "P-1", "property": "Bader charges", "method": {"name": "r²SCAN, with Bader's analysis of the density", "program": "our DFT code", "known_error": "In our tests on over 100 crystals, our DFT code's and VASP's mean charges of an element differed by 0.01 e in the median, and by about 0.3 e at most, in perchlorates, where our DFT code's match a calculation with all the electrons."}, "notes": ["A Bader charge is not an oxidation state: in a salt it's usually smaller, and in an alloy it also counts how the atoms share the space.", "Our own script averages the atoms' charges, and gives any maximum of the density on a bond between two like atoms of a non-metal or metalloid to those atoms.", "The values leave out spin–orbit coupling.", "The remaining notes are on the crystal's structure and ground state.", "r²SCAN can choose the wrong magnetic order, or give one to a crystal that really has none."], "caution": "The crystal's structure or ground state is in some doubt; see the notes after the results.", "values": {"mean_charges_e": {"Cu": 1.49, "Pt": 2.06, "F": -0.59}, "mean_basin_volumes_Å3": {"Cu": 8.6, "Pt": 12.2, "F": 12.7}}, "structure": {"cell": {"a": 4.918, "b": 4.906, "c": 9.628, "alpha": 75.81, "beta": 75.64, "gamma": 60.55}, "sites": [["Cu", "1a", 0, 0, 0], ["Cu", "1h", 0.5, 0.5, 0.5], ["Pt", "2i", 0.2242, 0.282, 0.2501], ["F", "2i", 0.0481, 0.3482, 0.8755], ["F", "2i", 0.147, 0.7527, 0.6261], ["F", "2i", 0.2015, 0.5519, 0.3749], ["F", "2i", 0.2561, 0.0017, 0.1266], ["F", "2i", 0.411, 0.6934, 0.8706], ["F", "2i", 0.4924, 0.9183, 0.3714]], "relaxed_in": "r²SCAN", "starting_structure": "a measured one from the Crystallography Open Database"}, "ground_state": {"method": "r²SCAN", "program": "our DFT code", "energy_above_hull_meV_per_atom": 0, "magnetic_order": "ferromagnetic", "kind_of_order_is_decided_in_this_method": false}, "notes_on_the_results": {"notes": ["The remaining notes are on the crystal's structure and ground state.", "The magnetic order is undecided, since the lowest states are too close to rank with confidence.", "Without a U, the gap in r²SCAN of a compound with moments on an open d shell can be several times too narrow."]}, "run_times": {"this_property": ["Our DFT code, r²SCAN single point with Bader charges (16 atoms, 224 k-points, spin-polarised): 33 s on 16 vCPUs (AMD EPYC)."]}}